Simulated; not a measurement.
{"material": "amorphous Sm₀.₉Zr₀.₁O₁.₅₅ on 4H-SiC", "family": "amorphous insulators on GaN and silicon carbide", "design": {"channel": "4H-SiC", "host": "Sm", "guest": "Zr", "share": 0.1, "nitrogen": 0}, "what": "one cell of amorphous Sm₀.₉Zr₀.₁O₁.₅₅", "formula": "Sm34Zr4O59", "method": "Quenched from the melt with the learned potential PET-MAD, which also gave the vibrations, and relaxed with its cell in r²SCAN (our DFT code). The gap with vibrations is from one snapshot, so its difference from the gap at rest is noisy. A gap is at Γ. It passes over one filled level for every 20 anions, and up to as many empty ones that are spread over fewer than ten atoms. The optical permittivity is from r²SCAN in VASP.", "check_against_measurements": {"summary": "Barriers for holes were compared with 18 photoemission values from three groups, mostly of simple oxides on GaN. A change of insulator within one group's values was 0.63 eV off, against 1.03 eV for predicting no change, but among the metal oxides alone it was hardly better than predicting no change. Barriers for electrons failed the same check (1.6 eV off, no better than no change), and oxynitrides, the interface's own dipole and the other properties are unchecked.", "properties": {"barrier for holes": {"bar": "missed, with an error in a change of 0.63 eV, where 0.5 was allowed and predicting no change gives 1.03", "least_change_taken_as_resolved": "0.65 eV"}}, "failed": {"barrier for electrons": "an error in a change of 1.63 eV, against a bar of 0.50 and 1.60 for predicting no change"}}, "known_limit": "Against 12 measured cases on GaN and SiC, ten of this method's conduction edges were within about 0.8 eV, as often high as low. MgO's was about 3 eV too low, and that of an oxide of Al and Ti 1.5 eV too high. So a change in the barrier for electrons between insulators was no better than predicting none. Where our DFT code holds a lanthanide's 4f shell in the core, it uses pslibrary's PAW files with an added f projector. That projector was set by agreement with VASP, so a repeat in VASP isn't wholly independent.", "caveats": ["The learned potential treated Sm as Y. DFT has Sm with its 4f shell in the core, so the edges leave out any 4f levels.", "By our own rule, a cell is partly crystallised if its cations' strongest Bragg peak is over half a perfect crystal's. Glassy ones have 0.15 to 0.4 of it, and some lie between.", "The hybrid's gaps of these glasses can miss those of real films by about 2 eV either way. Silica's is 9.9 eV against a measured 8.9 (Afanas'ev and Stesmans, 2000), and MgO's barriers on GaN are 2.3 eV for holes and 0.1 for electrons, against a measured 1.2 and 2.8 (Supardan and colleagues, 2019)."], "quench_ps": 13.8, "partly_crystallised": true, "density_g_cm3": 6.595, "optical_permittivity_zz": 3.847, "gap_ev": {"r2scan": 3.665, "hse06": 4.637, "dielectric_dependent_pbe0": 5.455, "dielectric_dependent_pbe0_with_vibrations": 5.205}, "cations": {"Sm": {"anions_around": 6.147, "median_bond_angstrom": 2.345}, "Zr": {"anions_around": 6.0, "median_bond_angstrom": 2.086}}, "largest_force_left_ev_angstrom": 0.042, "structure_from_learned_potential": {"lattice_angstrom": [[11.494, 0.0, 0.0], [0.0, 11.494, 0.0], [0.0, 0.0, 11.494]], "sites_fractional": [["O", 0.1016, 0.4931, 0.2074], ["Sm", 0.3183, 0.0535, 0.4733], ["O", 0.3646, 0.4641, 0.188], ["O", 0.7343, 0.9175, 0.776], ["Sm", 0.114, 0.8936, 0.6524], ["Sm", 0.4048, 0.0569, 0.0992], ["O", 0.5, 0.9095, 0.0495], ["Sm", 0.4264, 0.5623, 0.3391], ["O", 0.1372, 0.7516, 0.204], ["O", 0.1859, 0.5628, 0.9309], ["Sm", 0.712, 0.5044, 0.2579], ["O", 0.0347, 0.5734, 0.6797], ["O", 0.305, 0.2769, 0.7762], ["O", 0.4639, 0.1537, 0.4124], ["O", 0.0061, 0.0119, 0.1939], ["Sm", 0.2418, 0.5821, 0.1141], ["Sm", 0.0014, 0.6441, 0.3079], ["Sm", 0.6943, 0.2233, 0.0706], ["O", 0.738, 0.6434, 0.8589], ["Sm", 0.5658, 0.7576, 0.1434], ["O", 0.9203, 0.5281, 0.9477], ["O", 0.7478, 0.8202, 0.0466], ["Zr", 0.1099, 0.1583, 0.1285], ["Sm", 0.7089, 0.2335, 0.632], ["O", 0.5313, 0.3447, 0.6412], ["O", 0.9523, 0.8466, 0.7327], ["O", 0.7663, 0.4271, 0.682], ["O", 0.7277, 0.1087, 0.254], ["O", 0.7383, 0.0492, 0.9976], ["Sm", 0.756, 0.4479, 0.8668], ["Zr", 0.175, 0.6065, 0.5664], ["O", 0.5945, 0.6514, 0.309], ["Sm", 0.1393, 0.3565, 0.3457], ["O", 0.1697, 0.8634, 0.8756], ["O", 0.9907, 0.292, 0.4719], ["O", 0.8864, 0.817, 0.3153], ["O", 0.2573, 0.4799, 0.6552], ["O", 0.1108, 0.7759, 0.4605], ["O", 0.3798, 0.7059, 0.2027], ["Sm", 0.4029, 0.794, 0.6148], ["Sm", 0.3473, 0.3328, 0.5861], ["Sm", 0.8307, 0.977, 0.6204], ["Sm", 0.2559, 0.0339, 0.8397], ["O", 0.2985, 0.965, 0.6499], ["O", 0.6661, 0.5932, 0.0901], ["O", 0.3149, 0.4025, 0.4134], ["Sm", 0.6069, 0.0189, 0.4012], ["O", 0.557, 0.4245, 0.3611], ["Sm", 0.7975, 0.9561, 0.1738], ["Sm", 0.5818, 0.9777, 0.8765], ["O", 0.1023, 0.0829, 0.7428], ["O", 0.8462, 0.3009, 0.9628], ["O", 0.4303, 0.8965, 0.4486], ["O", 0.8159, 0.5804, 0.4327], ["O", 0.7865, 0.3434, 0.1954], ["O", 0.9947, 0.0365, 0.9714], ["O", 0.5764, 0.6536, 0.5777], ["Sm", 0.7219, 0.7494, 0.4053], ["Sm", 0.9196, 0.4568, 0.5597], ["O", 0.7476, 0.1067, 0.4944], ["O", 0.0334, 0.3189, 0.7217], ["O", 0.2237, 0.039, 0.0452], ["Sm", 0.8669, 0.9134, 0.9041], ["O", 0.9681, 0.7685, 0.9849], ["O", 0.2198, 0.976, 0.3335], ["Zr", 0.0506, 0.1857, 0.6052], ["O", 0.6045, 0.1313, 0.7527], ["Sm", 0.1047, 0.886, 0.0565], ["Sm", 0.8383, 0.2322, 0.3499], ["O", 0.8787, 0.5785, 0.1792], ["Zr", 0.8179, 0.6578, 0.024], ["O", 0.5109, 0.8287, 0.766], ["O", 0.0706, 0.5214, 0.4443], ["O", 0.2159, 0.7325, 0.6817], ["Sm", 0.6691, 0.7474, 0.7158], ["O", 0.0926, 0.2777, 0.9936], ["Sm", 0.9633, 0.1905, 0.8678], ["O", 0.006, 0.2598, 0.2307], ["Sm", 0.9553, 0.4055, 0.0957], ["O", 0.6974, 0.8726, 0.5391], ["O", 0.3253, 0.6644, 0.4716], ["O", 0.8725, 0.1504, 0.6976], ["O", 0.2447, 0.2182, 0.2256], ["Sm", 0.4898, 0.2567, 0.8278], ["Sm", 0.4266, 0.2984, 0.2741], ["Sm", 0.1733, 0.4067, 0.8155], ["Sm", 0.0361, 0.9279, 0.3621], ["O", 0.7614, 0.3504, 0.471], ["Sm", 0.2834, 0.7996, 0.3377], ["O", 0.2095, 0.2054, 0.5299], ["O", 0.0076, 0.0169, 0.5281], ["O", 0.4249, 0.0933, 0.913], ["O", 0.6491, 0.8807, 0.2741], ["Sm", 0.0701, 0.6865, 0.8357], ["O", 0.5127, 0.202, 0.138], ["Sm", 0.6301, 0.4762, 0.5383], ["O", 0.613, 0.3435, 0.9342]]}, "structure_after_r2scan": {"lattice_angstrom": [[11.865, -0.302, 0.193], [-0.302, 12.032, 0.48], [0.193, 0.48, 11.355]], "sites_fractional": [["O", 0.1035, 0.4992, 0.2026], ["Sm", 0.3087, 0.0628, 0.4422], ["O", 0.3516, 0.468, 0.185], ["O", 0.7228, 0.9338, 0.7715], ["Sm", 0.1074, 0.9033, 0.6754], ["Sm", 0.3894, 0.0594, 0.1238], ["O", 0.5077, 0.9283, 0.092], ["Sm", 0.4264, 0.5516, 0.345], ["O", 0.1574, 0.746, 0.1888], ["O", 0.1664, 0.5487, 0.933], ["Sm", 0.7268, 0.4952, 0.2708], ["O", 0.0402, 0.5512, 0.6881], ["O", 0.293, 0.266, 0.7994], ["O", 0.4574, 0.124, 0.3323], ["O", 0.0013, 0.0389, 0.2174], ["Sm", 0.2467, 0.5947, 0.1039], ["Sm", 0.0098, 0.6397, 0.3041], ["Sm", 0.6955, 0.2307, 0.0623], ["O", 0.7427, 0.6594, 0.8652], ["Sm", 0.5809, 0.7606, 0.1616], ["O", 0.9148, 0.5461, 0.9384], ["O", 0.7492, 0.8235, 0.043], ["Zr", 0.1081, 0.1648, 0.136], ["Sm", 0.7011, 0.2249, 0.6402], ["O", 0.5234, 0.3343, 0.6464], ["O", 0.932, 0.837, 0.7184], ["O", 0.767, 0.4054, 0.6734], ["O", 0.7292, 0.107, 0.2407], ["O", 0.7557, 0.0679, 0.9865], ["Sm", 0.76, 0.4661, 0.8515], ["Zr", 0.177, 0.6091, 0.5696], ["O", 0.6059, 0.6367, 0.3398], ["Sm", 0.1479, 0.3605, 0.3397], ["O", 0.1627, 0.8794, 0.8703], ["O", 0.9927, 0.2872, 0.4682], ["O", 0.9073, 0.8113, 0.307], ["O", 0.2581, 0.4788, 0.656], ["O", 0.1239, 0.7581, 0.4478], ["O", 0.3939, 0.6965, 0.2088], ["Sm", 0.3782, 0.8186, 0.6343], ["Sm", 0.3388, 0.33, 0.6013], ["Sm", 0.826, 0.9798, 0.6044], ["Sm", 0.2517, 0.0674, 0.8369], ["O", 0.2923, 0.9811, 0.6442], ["O", 0.6702, 0.6027, 0.1098], ["O", 0.3257, 0.3831, 0.411], ["Sm", 0.6042, 0.0033, 0.3863], ["O", 0.554, 0.4128, 0.3475], ["Sm", 0.8165, 0.969, 0.1609], ["Sm", 0.5811, 0.9848, 0.8987], ["O", 0.0761, 0.0767, 0.7535], ["O", 0.846, 0.3164, 0.9489], ["O", 0.4192, 0.9051, 0.4495], ["O", 0.8439, 0.5733, 0.424], ["O", 0.7911, 0.3438, 0.1872], ["O", 0.9719, 0.0156, 0.9937], ["O", 0.648, 0.634, 0.5947], ["Sm", 0.7398, 0.7365, 0.4223], ["Sm", 0.9307, 0.4409, 0.5573], ["O", 0.7249, 0.1079, 0.4927], ["O", 0.0293, 0.3068, 0.7133], ["O", 0.2102, 0.0563, 0.0429], ["Sm", 0.8658, 0.9039, 0.8903], ["O", 0.9649, 0.7664, 0.9866], ["O", 0.2293, 0.9687, 0.3024], ["Zr", 0.0463, 0.1808, 0.6054], ["O", 0.6138, 0.1586, 0.8063], ["Sm", 0.1021, 0.8886, 0.0536], ["Sm", 0.8406, 0.2276, 0.3446], ["O", 0.8879, 0.5744, 0.1699], ["Zr", 0.8158, 0.6621, 0.0278], ["O", 0.497, 0.8333, 0.7788], ["O", 0.0925, 0.5189, 0.4473], ["O", 0.1989, 0.7348, 0.6843], ["Sm", 0.6563, 0.7598, 0.7253], ["O", 0.0783, 0.2687, 0.9864], ["Sm", 0.934, 0.1767, 0.8765], ["O", 0.0124, 0.2705, 0.2258], ["Sm", 0.961, 0.4135, 0.0862], ["O", 0.6903, 0.8708, 0.5361], ["O", 0.3342, 0.661, 0.4843], ["O", 0.8675, 0.1448, 0.6866], ["O", 0.241, 0.2161, 0.23], ["Sm", 0.4828, 0.2646, 0.8697], ["Sm", 0.4308, 0.307, 0.2472], ["Sm", 0.1557, 0.3988, 0.8192], ["Sm", 0.0455, 0.9199, 0.3672], ["O", 0.7642, 0.3532, 0.4524], ["Sm", 0.2943, 0.7943, 0.3341], ["O", 0.2077, 0.1977, 0.5388], ["O", 0.0144, 0.0197, 0.5247], ["O", 0.4184, 0.0786, 0.9185], ["O", 0.674, 0.8697, 0.2825], ["Sm", 0.0519, 0.667, 0.8398], ["O", 0.4942, 0.2195, 0.085], ["Sm", 0.6356, 0.466, 0.5375], ["O", 0.6166, 0.3741, 0.9381]]}, "run_times": ["r²SCAN and HSE06 on the channel's crystal in our DFT code (8 atoms): 8 s on 16 vCPUs (Intel Xeon).", "melt, quench and vibrations of the glass with PET-MAD, 6 runs (97 atoms): 1,424 to 1,512 s each on 4 vCPUs (AMD EPYC).", "r²SCAN relaxation of the glass in our DFT code, 6 runs (97 atoms): 124 to 376 s each on 16 vCPUs (AMD EPYC, Intel Xeon).", "levels of the glass in our DFT code, once with HSE06 and twice with dielectric-dependent PBE0, 6 runs (97 atoms): 243 to 1,049 s each on 16 vCPUs (AMD EPYC, Intel Xeon).", "melt and quench of the insulator on the channel with PET-MAD, 10 runs (269 atoms): 1,135 to 3,112 s each on 16 vCPUs (AMD EPYC).", "r²SCAN relaxation of the stack in our DFT code, 10 runs (365 atoms): 235 to 446 s each on 16 vCPUs (AMD EPYC)."]}